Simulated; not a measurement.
{"formula": "SrCu6As4", "space_group": "I4/mmm", "property": "electric field gradients and quadrupole couplings", "method": {"name": "r²SCAN", "program": "dft", "known_error": "In our tests on 74 crystals, 83 quadrupole couplings of various elements lay typically 10% from the measured ones, and within 25% four times in five, though small ones can be far off."}, "notes": ["The gradients are for atoms at rest. Vzz is the tensor's principal value of largest size. A coupling is the size of eQVzz/h, for the isotope's tabulated quadrupole moment Q (Stone, IAEA, INDC(NDS)-0833, 2021). A site's number counts its element's sites in the structure's order."], "caution": "Some of these results are doubtful; see the notes after them.", "structure": {"cell": {"a": 4.149, "c": 21.365}, "sites": [["Sr", "2a", 0, 0, 0], ["Cu", "4d", 0, 0.5, 0.25], ["Cu", "8g", 0, 0.5, 0.1229], ["As", "4e", 0, 0, 0.1873], ["As", "4e", 0, 0, 0.4383]], "relaxed_in": "r²SCAN", "starting_structure": "a calculated one from the Alexandria database"}, "values": {"sites": {"Sr": {"Vzz_1e21_V_per_m2": 0.37, "asymmetry": 0.0, "isotope": "87Sr", "quadrupole_coupling_size_MHz": 2.73, "highest_NQR_line_MHz": 0.454}, "Cu1": {"Vzz_1e21_V_per_m2": -0.79, "asymmetry": 0.0, "Vzz_axis": "along c (towards a neighbouring Cu)", "isotope": "63Cu", "quadrupole_coupling_size_MHz": 4.2, "highest_NQR_line_MHz": 2.1}, "Cu2": {"Vzz_1e21_V_per_m2": 0.49, "asymmetry": 0.47, "Vzz_axis": "at right angles to c", "isotope": "63Cu", "quadrupole_coupling_size_MHz": 2.61, "highest_NQR_line_MHz": 1.35}, "As1": {"Vzz_1e21_V_per_m2": -0.83, "asymmetry": 0.0, "isotope": "75As", "quadrupole_coupling_size_MHz": 6.23, "highest_NQR_line_MHz": 3.12}, "As2": {"Vzz_1e21_V_per_m2": 21.6, "asymmetry": 0.0, "isotope": "75As", "quadrupole_coupling_size_MHz": 163, "highest_NQR_line_MHz": 81.4}}}, "ground_state": {"method": "r²SCAN", "program": "dft", "energy_above_hull_meV_per_atom": 21, "magnetic_order": "none"}, "notes_on_the_results": {"notes": ["At Cu1, a coarser mesh of k-points changes the gradient by 11%.", "At Cu2, a coarser mesh of k-points changes the gradient by 20%.", "By Löwdin's projections, Cu1's d orbitals hold 9.75 electrons, and dxy + dx²−y² − (dxz + dyz)/2 − dz² is −0.01, with z along the axis of Vzz; Cu2's d orbitals hold 9.76 electrons, and dxy + dx²−y² − (dxz + dyz)/2 − dz² is 0.00, with z along the axis of Vzz. These counts move charge from anions to cations, so they compare only between sites with like neighbours, and to about 0.03 electron. A positive imbalance makes Vzz more positive, but uneven p orbitals, which aren't counted, often outweigh it.", "At Sr, As1 and As2, a coarser mesh of k-points may change the gradient by up to a quarter, or by 0.04 × 10²¹ V/m² where it is small."]}, "run_times": {"this_property": ["r²SCAN single point with electric field gradients (11 atoms, 1,125 k-points): 12 s on 16 vCPUs (AMD EPYC).", "r²SCAN single point with electric field gradients (11 atoms, 576 k-points): 24 s on 4 vCPUs (AMD EPYC).", "r²SCAN single point (11 atoms, 576 k-points): 37 s on 4 vCPUs (AMD EPYC).", "Together these used 7.3 vCPU-minutes."]}}